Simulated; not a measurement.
{"formula": "GeSb2Te4", "space_group": "R-3m", "property": "core-level binding energy in X-ray photoemission", "of": {"line": "Ge 3d5/2"}, "method": {"name": "HSE06 without the valence electrons' spin–orbit coupling, with a core electron taken out of one atom in a supercell of 63 atoms, and the valence electrons relaxed (ΔSCF)", "program": "dft", "known_error": "In our tests without moments, this calculation in HSE06 put 15 measured lines of elements past Ti too low by 0.4 to 2.8 eV, so only differences between one element's crystals should be set against measurements."}, "notes": ["The hole leaves the supercell charged. The DFT code adds 0.04 eV for its periodic images, with the electrons' permittivity of 29.0 to 49.6 that it gives in r²SCAN.", "Counted from the valence band's top, an energy tells as much of that top as of the atom's charge, and a spectrum that is counted from the Fermi level would lie higher.", "If the valence band's top is mainly of the p states of Te, spin–orbit coupling would raise it, and the energy with it, by tenths of an eV.", "The energies are the calculation's own, with no measured line to set their scale. In the supercell, the DFT code's search for a lower state of the electrons was off. Satellites, vibrations and surfaces are left out.", "The remaining notes are on the crystal's structure and ground state.", "Without spin–orbit coupling, a narrow gap in r²SCAN+rVV10 of a compound of Sb, Te, Hg or Tl can be too wide as well as too narrow.", "With spin–orbit coupling a gap in r²SCAN+rVV10 is usually too narrow, so it needn't be nearer the real one than the gap without."], "structure": {"cell": {"a": 4.26, "c": 41.382}, "sites": [["Ge", "3a", 0, 0, 0], ["Sb", "6c", 0, 0, 0.4224], ["Te", "6c", 0, 0, 0.1302], ["Te", "6c", 0, 0, 0.2928]], "relaxed_in": "r²SCAN+rVV10", "starting_structure": "a calculated one from the Alexandria database"}, "values": {"binding_energy_from_the_valence_band_top_eV": 29.4, "counted_from": "the valence band's top"}, "ground_state": {"method": "r²SCAN+rVV10", "program": "dft", "energy_above_hull_meV_per_atom": 8, "magnetic_order": "none"}, "notes_on_the_results": {"notes": ["The same calculation in plain r²SCAN gives 30.19 eV. Part of that difference is the core's own, and alike in all of the element's crystals."]}, "run_times": {"this_property": ["HSE06 single point (7 atoms, 54 k-points): 19 s on 16 vCPUs (AMD EPYC).", "r²SCAN DFPT permittivity and Born charges with their ground state (7 atoms, 169 k-points, 289-point k-mesh for the density and further k-points of its own for the field's response): 80 s on 16 vCPUs (AMD EPYC).", "pydefect, image-charge correction: 2 s on 4 vCPUs (AMD EPYC).", "HSE06 ΔSCF core-level binding energy from a ground state and a spin-polarised core-hole run (63 atoms, 6 k-points): 33 min on 32 vCPUs (AMD EPYC).", "r²SCAN+rVV10 single point (7 atoms, 54 k-points): 7 s on 4 vCPUs (AMD EPYC).", "r²SCAN single point (7 atoms, 54 k-points): 5 s on 4 vCPUs (AMD EPYC).", "r²SCAN ΔSCF core-level binding energy from a ground state and a spin-polarised core-hole run (63 atoms, 6 k-points): 1.8 min on 16 vCPUs (AMD EPYC).", "Together these used 18 vCPU-hours."]}}